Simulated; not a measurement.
{"formula": "CuZnS2", "space_group": "P-4m2", "property": "optical response and colour of a metal", "method": {"name": "r²SCAN", "program": "dft", "known_error": "In our tests on 21 metals, its reflectance near 633 nm missed the measured one by 4 percentage points in the median, but by 19 to 28 in copper, TiN and AuAl₂, and in an earlier test by 38 in VN."}, "notes": ["The spectrum is that of independent particles, without local fields or spin–orbit coupling. The free electrons' damping isn't calculated, but taken as 0.1 eV. The transitions between bands are smeared by 0.1 eV, and their lifetimes, which would smooth peaks and dips, are left out.", "A reflectance is a flat surface's at normal incidence, and the colour is that of its mirror reflection in daylight. They and ε are means over polarisations. The film is free-standing and has that mean ε, and the sunlight is AM1.5G. The sphere is far smaller than the wavelength, and a value for a range is a mean over photon energy. The dip is the lowest clear local minimum from 390 to 750 nm, and its place is only rough.", "r²SCAN puts the filled d bands of Cu too high, so any transitions from them begin too low, in a true metal by some tenths of an eV. These are the figures of the magnetic order that is given, and can change much with that order. The plasma energy and colour can be far off if the moments are false.", "The lowest plasmon is taken as the first energy at which ε₁ rises through zero with an ε₂ under 2, or under 5 if that zero is sharp. The strongest peak of energy loss can lie far higher."], "caution": "The crystal's structure or ground state is in some doubt; see the notes after the results.", "structure": {"cell": {"a": 3.688, "c": 5.407}, "sites": [["Cu", "1a", 0, 0, 0], ["Zn", "1c", 0.5, 0.5, 0.5], ["S", "2g", 0, 0.5, 0.2423]], "relaxed_in": "r²SCAN", "starting_structure": "a calculated one from the Alexandria database"}, "values": {"unscreened_plasma_energy_of_free_electrons_eV": 3.66, "least_unscreened_plasma_energy_over_polarisations_eV": 2.98, "polarisation_of_plasmon_and_onset": "across c", "lowest_plasmon_eV": 2.02, "interband_onset_eV": null, "width_of_clear_window_above_plasmon_eV": 0.03, "reflectance_percent": {"450 nm": 6, "550 nm": 8, "633 nm": 21, "650 nm": 30}, "permittivity_at_633_nm": {"ε1": -0.09, "ε2": 1.0}, "dip_in_reflectance": {"wavelength_nm": 470, "reflectance_percent": 5}, "interband_ε2": {"0.5 eV": 28, "0.75 eV": 15, "1 eV": 6.2, "1.25 eV": 2.4, "1.5 eV": 0.88, "2 eV": 0.86, "3 eV": 0.31, "5 eV": 2.4}, "plasmonic_quality_−ε1/ε2_at_633_nm": 0.09, "colour_CIELAB": {"L*": 37, "a*": 9, "b*": 13, "C*": 16}, "sunlight_absorbed_by_an_opaque_piece_percent": 51, "daylight_through_a_10_nm_film_percent": 87, "width_of_hyperbolic_range_eV": 0.0, "absorption_of_a_small_sphere_in_water_um2_per_um3": {"400 to 700 nm": 12, "700 to 1350 nm": 37}, "mean_interband_ε2_from_800_to_2500_nm": 9.1}, "ground_state": {"method": "r²SCAN", "program": "dft", "energy_above_hull_meV_per_atom": 64, "magnetic_order": "ferromagnetic", "kind_of_order_is_decided_in_this_method": false}, "notes_on_the_results": {"notes": ["The free electrons' plasma energy is 3.66 eV (4.0 across c and 3.0 along c). The plasmon is given for light polarised across c, where the crystal conducts best. With the transitions between bands, the lowest plasmon lies at 2.02 eV, where that polarisation's ε₁ rises through zero and ε₂, with the free electrons' part, is 1.2. By axis, the lowest plasmons are: 2.02 eV across c and 1.87 eV along c.", "Up to 8 eV, the mean ε₂ of the transitions between bands has local peaks of 1.5 at 2.3 eV, 1.3 at 3.8 eV and 9.8 at 6.0 eV. For light polarised across c, the ε₂ of the transitions between bands is already over 1 at 0.3 eV, the lowest energy that is looked at, so no onset is given. But it falls under 1 higher up. Counting only energies below 5 eV, it stays there longest from 2.54 eV, and that stretch ends at 4.42 eV. It stays under 1 from the plasmon up to 2.05 eV, which is a clear window of 0.03 eV, less than the transitions are smeared by.", "At 633 nm, by axis, ε is −0.40 + 1.1i across c and 0.52 + 0.90i along c. Depending on the polarisation, it reflects 27% across c and 7% along c, a contrast of 20 points.", "Between 0.5 and 5 eV, a small sphere of it in water absorbs with its most prominent peak at 1.63 eV, where its cross-section for each volume is 152 μm² per μm³ and ε is −3.6 + 0.85i for the polarisation that absorbs most. The sphere's plasmon needs ε₁ near −3.5 and a small ε₂.", "From 7.83 eV to 8 eV, the highest that is looked at, ε₁ is negative for one polarisation and positive for another, and that is the widest of several such stretches. But to count as hyperbolic it has to be larger in size than ε₂ in both, and no such range is 0.05 eV wide. Within that stretch it comes nearest at 7.96 eV, where ε is 1.1 + 7.7i across c and −0.63 + 7.9i along c.", "The remaining notes are on the crystal's structure and ground state.", "Another structure of this formula, one from Alexandria in space group R3m, lies 17 meV per atom below the crystal.", "The magnetic order is undecided, since the lowest states are too close to rank with confidence. DFT often gives a metal weak moments that the real one lacks, so this one's may not be real."]}, "run_times": {"this_property": ["r²SCAN single point with independent-particle optics (4 atoms, 2,916 k-points, 45 bands, k·p interpolation between the k-points, spin-polarised): 3.3 min on 4 vCPUs (Intel Xeon)."]}}